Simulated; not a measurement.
{"formula": "WO3", "space_group": "R-3c", "property": "elastic stiffness", "method": {"name": "r²SCAN, from the stresses under small strains with the atoms relaxed, at 0 K", "program": "dft", "known_error": "In our tests of r²SCAN on semiconductors and insulators without moments, the bulk modulus was typically 6% from the measured one (167 crystals), and the shear modulus 4%, mostly too high (57)."}, "notes": ["The values leave out spin–orbit coupling.", "The remaining notes are on the crystal's structure and ground state.", "The gap in r²SCAN is typically 20 to 30% too narrow, by our tests.", "With spin–orbit coupling a gap in r²SCAN is usually too narrow, so it needn't be nearer the real one than the gap without."], "caution": "Some of these results are doubtful; see the notes after them.", "structure": {"cell": {"a": 5.245, "c": 13.153}, "sites": [["W", "6b", 0, 0, 0], ["O", "18e", 0.4353, 0, 0.25]], "relaxed_in": "r²SCAN", "starting_structure": "a calculated one from the Open Quantum Materials Database"}, "values": {"bulk_modulus_GPa": null, "shear_modulus_GPa": null, "young_modulus_GPa": null, "poisson_ratio": null, "elastically_stable": null, "elastic_constants_GPa": null, "density_g_per_cm3": 7.37}, "measured": ["Measured on WO3 (P21/c): density 7.16 g/cm³ (specific gravity).", "Measured on WO3 (P21/c): density 7.1369 g/cm³ (specific gravity).", "Measured on WO3 (P21/c): density 7.16 g/cm³ (crystalline, approximate)."], "ground_state": {"method": "r²SCAN", "program": "dft", "energy_above_hull_meV_per_atom": 40, "magnetic_order": "none"}, "notes_on_the_results": {"notes": ["Two cells with opposite strains lie on average 0.07 meV per atom lower than they would if their stress were linear in the strain, so the stresses give no reliable elastic constants. That happens where the structure is a shallow saddle at 0 K, so that a small strain of either sign tips its atoms off their places.", "A linear fit to the stresses all the same gives, in GPa, C₁₁ = 160, C₁₂ = −68.1, C₁₃ = 40.4, C₃₃ = 248, C₄₄ = 73.0, C₁₄ = −36.1 (atoms relaxed under strains of about 1%, x along a and y in the plane of a and b). Hill's mean of those gives a bulk modulus of 56.0 GPa and a shear modulus of 78.6 GPa. These numbers may be far off, and don't count as results.", "The remaining notes are on the crystal's structure and ground state.", "The crystal lies 40 meV per atom above another structure of this formula, a measured one (COD 2106293) in space group P-1."]}, "run_times": {"this_property": ["r²SCAN relaxation in a fixed cell for the elastic constants, 4 runs (8 atoms, 6×6×6 k-mesh): from 8 s (4 steps) to 9 s (5 steps) on 16 vCPUs (AMD EPYC), summing to 33 s.", "r²SCAN relaxation in a fixed cell for the elastic constants (8 atoms, 6×6×6 k-mesh, 1 step): 6 s on 4 vCPUs (AMD EPYC).", "Together these used 9.2 vCPU-minutes."]}}